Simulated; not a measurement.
{"formula": "TaSb3O8", "space_group": "Pc", "property": "electronic permittivity and Born charges", "method": {"name": "HSE06 perturbation theory, with the ions held, on the structure from r²SCAN", "program": "dft", "known_error": "In our tests of HSE06 on 19 crystals without moments, the electronic permittivity was typically 2% from the measured one, and at worst 35% too low."}, "notes": ["The indices and the reflectance, at normal incidence, hold well below the gap and above the vibrations, and the polarisability is by Clausius and Mossotti's relation. A single permittivity is a mean over directions, and the single index and the reflectance follow from the mean electronic permittivity. The principal indices are listed lowest first, and the birefringence is their spread.", "Tensors have x along a and y in the plane of a and b, and a Born tensor is that of the atom at its site's listed position, with a row for each direction of the field. An element's sites are numbered in the structure's order.", "The structure's stability wasn't tested in HSE06.", "The values leave out spin–orbit coupling.", "The remaining notes are on the crystal's structure and ground state.", "The gap in r²SCAN is typically 20 to 30% too narrow, by our tests."], "caution": "Some of these results are doubtful; see the notes after them.", "structure": {"cell": {"a": 4.896, "b": 5.506, "c": 12.825, "beta": 112.31}, "sites": [["Ta", "2a", 0, 0.1194, 0], ["Sb", "2a", 0.2938, 0.2239, 0.7512], ["Sb", "2a", 0.5074, 0.381, 0.5032], ["Sb", "2a", 0.7044, 0.2715, 0.2521], ["O", "2a", 0.1712, 0.3921, 0.9554], ["O", "2a", 0.2373, 0.1096, 0.4521], ["O", "2a", 0.3241, 0.0977, 0.1602], ["O", "2a", 0.4965, 0.4011, 0.6617], ["O", "2a", 0.5094, 0.4302, 0.3482], ["O", "2a", 0.6852, 0.0706, 0.8498], ["O", "2a", 0.7634, 0.3321, 0.0568], ["O", "2a", 0.8492, 0.1673, 0.5596]], "relaxed_in": "r²SCAN", "starting_structure": "a calculated one from the Materials Project"}, "values": {"electronic_permittivity": 4.75, "refractive_index": 2.18, "principal_refractive_indices": [2.106, 2.2, 2.228], "birefringence": 0.122, "reflectance_below_the_gap": 0.138, "electronic_polarisability_Å3_per_formula_unit": 21.2, "electronic_permittivity_tensor": [[4.44, 0, 0.02], [0, 4.97, 0], [0.02, 0, 4.84]], "born_charges_e": [{"site": "Ta", "mean": 7.26, "tensor": [[7.13, 0.15, -0.32], [-0.45, 7.29, 0.12], [0.19, -0.02, 7.38]]}, {"site": "Sb1", "mean": 4.18, "tensor": [[3.54, 0.11, 0.39], [0.21, 4.49, 0.28], [0.52, 0.51, 4.5]]}, {"site": "Sb2", "mean": 5.87, "tensor": [[5.87, 0.17, 0.14], [-0.39, 6.05, -0.09], [-0.49, -0.12, 5.68]]}, {"site": "Sb3", "mean": 4.14, "tensor": [[3.47, 0, -0.25], [0.03, 4.54, -0.15], [-0.28, -0.56, 4.42]]}, {"site": "O1", "mean": -2.71, "tensor": [[-2.81, -1.49, 0.37], [-1.49, -3.44, 0.46], [0.35, 0.31, -1.89]]}, {"site": "O2", "mean": -2.66, "tensor": [[-2.99, -1.4, 0.12], [-1.47, -3.03, 0.12], [0.13, 0.17, -1.96]]}, {"site": "O3", "mean": -2.7, "tensor": [[-2.08, -0.51, -1.08], [-1.2, -2.51, 0.1], [-1.17, 0.34, -3.51]]}, {"site": "O4", "mean": -2.48, "tensor": [[-2.01, -0.53, 0.66], [-1.2, -2.67, -0.1], [0.82, -0.28, -2.76]]}, {"site": "O5", "mean": -2.54, "tensor": [[-2.1, 0.48, 0.74], [1.05, -2.56, 0.15], [0.97, 0.33, -2.96]]}, {"site": "O6", "mean": -2.88, "tensor": [[-2.3, 0.39, -1.34], [0.89, -2.34, -0.37], [-1.58, -0.5, -4.01]]}, {"site": "O7", "mean": -2.77, "tensor": [[-3.07, 1.35, 0.92], [1.4, -2.79, -0.44], [0.78, -0.17, -2.43]]}, {"site": "O8", "mean": -2.71, "tensor": [[-2.66, 1.23, -0.36], [1.21, -3.02, -0.29], [-0.27, -0.39, -2.45]]}]}, "ground_state": {"method": "r²SCAN", "program": "dft", "energy_above_hull_meV_per_atom": 0, "magnetic_order": "none"}, "notes_on_the_results": {"notes": ["Those differ slightly, which adds to the error of any difference between the runs, and can by itself fail a check.", "The field's k-mesh was a little too coarse. So HSE06's response is corrected by two thirds of the change that r²SCAN shows from that mesh to a converged one, since HSE06's electronic permittivity changed by about that share in our tests. Uncorrected, the mean electronic permittivity is 4.64.", "The remaining notes are on the crystal's structure and ground state.", "An estimate puts this formula's other structure higher. It rests on a stored DFT result in the DFT code's r²SCAN+D4, shifted by a fit to the scale of the DFT code's r²SCAN. Only the shift depends on a structure that a learned potential relaxed."]}, "run_times": {"this_property": ["HSE06 single point (24 atoms, 8 k-points): 28 s on 16 vCPUs (Intel Xeon).", "HSE06 DFPT permittivity and Born charges with their ground state (24 atoms, 8 k-points): 12 min on 16 vCPUs (Intel Xeon).", "r²SCAN DFPT permittivity and Born charges with their ground state (24 atoms, 8 k-points): 51 s on 16 vCPUs (Intel Xeon).", "r²SCAN DFPT permittivity and Born charges with their ground state (24 atoms, 32 k-points, further k-points of its own for the field's response): 31 s on 16 vCPUs (Intel Xeon).", "Together these used 3.6 vCPU-hours."]}}